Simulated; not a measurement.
{"formula": "V2FeCo9", "space_group": "P4/mmm", "property": "magnetocrystalline anisotropy and orbital moments", "method": {"name": "r²SCAN with spin–orbit coupling, in the projected form, by second variation, summed by tetrahedra, without the spins' canting", "program": "dft", "known_error": "On 20 ferromagnetic metals in our tests, given their measured structures and orders, it had the measured easy direction for 16 and the anisotropy constant within a factor of two for 10, but another order can reverse its sign. r²SCAN has no unique form for spins that can tilt. On 60 random magnets with small cells, in the DFT code but with smearing, older PAW data and coarser k-meshes, the spin–orbit part in its multicollinear form, which we trust less, differed from the projected form's by a median of 21%, and had the other sign for 6."}, "notes": ["The anisotropy is for 0 K, and includes the dipolar energy. We haven't tested the orbital moments against measurements.", "The remaining notes are on the crystal's structure and ground state.", "r²SCAN puts the magnetic metals Cr, Fe and Co too low in energy beside many of their compounds, so one that has been made can seem unstable, most of all where that element is among its competing phases.", "r²SCAN can give a metal moments that are too large, or that the real one lacks, and can choose the wrong order."], "structure": {"cell": {"a": 3.518, "c": 10.641}, "sites": [["V", "2g", 0, 0, 0.3348], ["Fe", "1a", 0, 0, 0], ["Co", "1c", 0.5, 0.5, 0], ["Co", "2e", 0, 0.5, 0.5], ["Co", "2h", 0.5, 0.5, 0.3349], ["Co", "4i", 0, 0.5, 0.1674]], "relaxed_in": "r²SCAN", "starting_structure": "a calculated one from the Alexandria database"}, "values": {"anisotropy_constant_MJ_per_m3": -0.12, "anisotropy_energy_meV_per_magnetic_atom": -0.0082, "easy_plane_at_right_angles_to": "c", "direction_is_clear_of_the_k_point_error": true, "field_that_turns_it_out_of_the_plane_T": 0.27, "spin_magnetisation_T": 1.11, "orbital_moments_μB": {"spins along c": {"V": -0.018, "Fe": 0.054, "Co1": 0.074, "Co2": 0.053, "Co3": 0.048, "Co4": 0.073}, "spins along a": {"V": -0.018, "Fe": 0.053, "Co1": 0.076, "Co2": 0.049, "Co3": 0.054, "Co4": 0.067}}}, "ground_state": {"method": "r²SCAN", "program": "dft", "energy_above_hull_meV_per_atom": 70, "magnetic_order": "ferrimagnetic"}, "notes_on_the_results": {"notes": ["In the calculated order, spins are opposed in all of the Co2–V pairs at 2.49 Å and in none of the Co1–Fe pairs at 2.49 Å. An element's sites are numbered as they come in the structure. The real crystal's pattern can be another.", "Spin–orbit coupling is added to the collinear state by second variation. In r²SCAN the spin moments within atomic spheres are V −1.17, Fe 3.03, Co1 1.82, Co2 1.14, Co3 1.23, Co4 1.66 μB. The magnetic atoms are taken to be those of V, Fe, Co1, Co2, Co3 and Co4.", "The spins lie in the plane at right angles to c. Along c they cost 0.0082 meV per magnetic atom more, so K = −0.120 MJ/m³, to within about 0.024 from the k-points and how they are summed.", "In meV per magnetic atom, the energy along a less that along c is made of +0.0038 from spin–orbit coupling in second variation with smearing, +0.0027 from removing the smearing and −0.0147 from the dipolar fields between the atoms (without a sample's shape). Half the change in each element's spin–orbit energy is V −0.0020, Fe +0.0019, Co +0.0037. That splits what two elements cause together equally between them, and would add up to the first part if second order were exact. The shares leave out what removing the smearing adds, so they are at best a rough guide to which element causes the anisotropy.", "Orbital moments are means over a site's atoms, projected on orthogonalised (Löwdin) atomic orbitals, in second variation, and positive where parallel to the atom's spin.", "As a magnet it has no easy axis, and so no magnetic hardness.", "The dipolar part is summed over the spin density of the run without spin–orbit coupling. It leaves out each atom's field on itself, taking an atom to be all the points that lie nearest to it.", "In its projected form, r²SCAN sees the spin density only along the direction that is being tested, so a tilt of the spins away from that direction has no exchange field. Symmetry lets the spins cant when they lie along some of these directions. The projected form leaves out the energy of that canting, which can exceed the whole anisotropy, and reverse its sign.", "The finest k-mesh has 2,304 points. The directions' energies are summed on it by tetrahedra, which have no smearing but converge more slowly with the k-mesh. The density, the spin and orbital moments and the elements' shares have a Gaussian smearing of 0.1 eV. The PAW data and the cutoff, of 561 eV, are the defaults of the DFT code."]}, "run_times": {"this_property": ["r²SCAN single point (12 atoms, 288 k-points, spin-polarised): 42 s on 4 vCPUs (Intel Xeon).", "NumPy and SciPy, dipolar sum over the spin density: 8 s on 4 vCPUs (Intel Xeon).", "r²SCAN single point with force-theorem magnetic anisotropy, continued from the converged state (12 atoms, 288 k-points, 2,304-point k-mesh for the non-self-consistent bands, spin-polarised): 5.7 min on 4 vCPUs (Intel Xeon).", "Together these used 26 vCPU-minutes."]}}